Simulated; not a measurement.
{"material": "amorphous Hf₀.₆Ge₀.₄O₂ on GaN", "family": "amorphous insulators on GaN and silicon carbide", "design": {"channel": "GaN", "host": "Hf", "guest": "Ge", "share": 0.4, "nitrogen": 0}, "what": "one periodic stack of amorphous Hf₀.₆Ge₀.₄O₂ and GaN(0001), with two interfaces", "formula": "Ga120Hf22Ge15H18N120O83", "method": "Quenched from the melt with the learned potential PET-MAD, and partly relaxed in r²SCAN with the channel's inner planes held. The barriers use this stack's line-up, HSE06 edges for the channel, and dielectric-dependent PBE0 edges for the vibrating glass. The channel is two mirrored halves, whose backs are capped with hydrogen and face each other across a gap.", "check_against_measurements": {"summary": "Barriers for holes were compared with 18 photoemission values from three groups, mostly of simple oxides on GaN. A change of insulator within one group's values was 0.63 eV off, against 1.03 eV for predicting no change, but among the metal oxides alone it was hardly better than predicting no change. Barriers for electrons failed the same check (1.6 eV off, no better than no change), and oxynitrides, the interface's own dipole and the other properties are unchecked.", "properties": {"barrier for holes": {"bar": "missed, with an error in a change of 0.63 eV, where 0.5 was allowed and predicting no change gives 1.03", "least_change_taken_as_resolved": "0.65 eV"}}, "failed": {"barrier for electrons": "an error in a change of 1.63 eV, against a bar of 0.50 and 1.60 for predicting no change"}}, "known_limit": "Against 12 measured cases on GaN and SiC, ten of this method's conduction edges were within about 0.8 eV, as often high as low. MgO's was about 3 eV too low, and that of an oxide of Al and Ti 1.5 eV too high. So a change in the barrier for electrons between insulators was no better than predicting none.", "caveats": ["By our own rule, a cell is partly crystallised if its cations' strongest Bragg peak is over half a perfect crystal's. Glassy ones have 0.15 to 0.4 of it, and some lie between.", "The hybrid's gaps of these glasses can miss those of real films by about 2 eV either way. Silica's is 9.9 eV against a measured 8.9 (Afanas'ev and Stesmans, 2000), and MgO's barriers on GaN are 2.3 eV for holes and 0.1 for electrons, against a measured 1.2 and 2.8 (Supardan and colleagues, 2019)."], "against_photoemission": "This very pair wasn't compared. In the check's HfO₂ on GaN, the barrier for holes is 0.31 eV above the median of 2 series of measurements (whose values span 1.3 eV). This design may miss by another amount.", "quench_ps": 13.8, "partly_crystallised": false, "strongest_bragg_peak_of_the_cations": 0.441, "barriers_ev": {"electrons": 1.603, "holes": 1.485}, "r2scan_gap_at_one_k_point_ev": 2.286, "largest_force_left_ev_angstrom": 0.1, "structure_from_learned_potential": {"lattice_angstrom": [[9.567, 5.524, 0.0], [-9.567, 5.524, 0.0], [0.0, 0.0, 46.341]], "sites_fractional": [["Ga", 0.9921, 0.4951, 0.6057], ["Ga", 0.1638, 0.8304, 0.6067], ["Ga", 0.9991, 0.0033, 0.6057], ["Ga", 0.1633, 0.331, 0.6047], ["Ga", 0.3285, 0.6603, 0.6024], ["Ga", 0.3296, 0.1597, 0.6044], ["Ga", 0.4944, 0.4926, 0.6038], ["Ga", 0.666, 0.8327, 0.6038], ["Ga", 0.4969, 0.9948, 0.6044], ["Ga", 0.663, 0.3342, 0.6057], ["Ga", 0.83, 0.6676, 0.6071], ["Ga", 0.8282, 0.1623, 0.605], ["N", 0.1609, 0.6623, 0.5922], ["N", 0.3304, 0.9945, 0.5911], ["N", 0.1672, 0.1661, 0.5913], ["N", 0.3306, 0.4957, 0.59], ["N", 0.4979, 0.8294, 0.5907], ["N", 0.496, 0.3271, 0.5909], ["N", 0.6626, 0.6628, 0.5922], ["N", 0.8311, 0.9971, 0.5906], ["N", 0.662, 0.1664, 0.5925], ["N", 0.827, 0.5008, 0.5916], ["N", 0.9971, 0.8329, 0.5932], ["N", 0.995, 0.3302, 0.5916], ["Ga", 0.1653, 0.6663, 0.5496], ["Ga", 0.3328, 0.9991, 0.5493], ["Ga", 0.1669, 0.1667, 0.5494], ["Ga", 0.333, 0.499, 0.5486], ["Ga", 0.5002, 0.8331, 0.5488], ["Ga", 0.4997, 0.3322, 0.5491], ["Ga", 0.6667, 0.6661, 0.5496], ["Ga", 0.8336, 0.9998, 0.5491], ["Ga", 0.6662, 0.1671, 0.5497], ["Ga", 0.8323, 0.5003, 0.5496], ["Ga", 0.9995, 0.8332, 0.5503], ["Ga", 0.9994, 0.3332, 0.5496], ["N", 0.0, 0.5, 0.5356], ["N", 0.1667, 0.8333, 0.5356], ["N", 0.0, 0.0, 0.5356], ["N", 0.1667, 0.3333, 0.5356], ["N", 0.3333, 0.6667, 0.5356], ["N", 0.3333, 0.1667, 0.5356], ["N", 0.5, 0.5, 0.5356], ["N", 0.6667, 0.8333, 0.5356], ["N", 0.5, 0.0, 0.5356], ["N", 0.6667, 0.3333, 0.5356], ["N", 0.8333, 0.6667, 0.5356], ["N", 0.8333, 0.1667, 0.5356], ["Ga", 0.0, 0.5, 0.4934], ["Ga", 0.1667, 0.8333, 0.4934], ["Ga", 0.0, 0.0, 0.4934], ["Ga", 0.1667, 0.3333, 0.4934], ["Ga", 0.3333, 0.6667, 0.4934], ["Ga", 0.3333, 0.1667, 0.4934], ["Ga", 0.5, 0.5, 0.4934], ["Ga", 0.6667, 0.8333, 0.4934], ["Ga", 0.5, 0.0, 0.4934], ["Ga", 0.6667, 0.3333, 0.4934], ["Ga", 0.8333, 0.6667, 0.4934], ["Ga", 0.8333, 0.1667, 0.4934], ["N", 0.1667, 0.6667, 0.4796], ["N", 0.3333, 1.0, 0.4796], ["N", 0.1667, 0.1667, 0.4796], ["N", 0.3333, 0.5, 0.4796], ["N", 0.5, 0.8333, 0.4796], ["N", 0.5, 0.3333, 0.4796], ["N", 0.6667, 0.6667, 0.4796], ["N", 0.8333, 1.0, 0.4796], ["N", 0.6667, 0.1667, 0.4796], ["N", 0.8333, 0.5, 0.4796], ["N", 0.0, 0.8333, 0.4796], ["N", 1.0, 0.3333, 0.4796], ["Ga", 0.1667, 0.6667, 0.4373], ["Ga", 0.3333, 1.0, 0.4373], ["Ga", 0.1667, 0.1667, 0.4373], ["Ga", 0.3333, 0.5, 0.4373], ["Ga", 0.5, 0.8333, 0.4373], ["Ga", 0.5, 0.3333, 0.4373], ["Ga", 0.6667, 0.6667, 0.4373], ["Ga", 0.8333, 1.0, 0.4373], ["Ga", 0.6667, 0.1667, 0.4373], ["Ga", 0.8333, 0.5, 0.4373], ["Ga", 0.0, 0.8333, 0.4373], ["Ga", 1.0, 0.3333, 0.4373], ["N", 0.0, 0.5, 0.4235], ["N", 0.1667, 0.8333, 0.4235], ["N", 0.0, 0.0, 0.4235], ["N", 0.1667, 0.3333, 0.4235], ["N", 0.3333, 0.6667, 0.4235], ["N", 0.3333, 0.1667, 0.4235], ["N", 0.5, 0.5, 0.4235], ["N", 0.6667, 0.8333, 0.4235], ["N", 0.5, 0.0, 0.4235], ["N", 0.6667, 0.3333, 0.4235], ["N", 0.8333, 0.6667, 0.4235], ["N", 0.8333, 0.1667, 0.4235], ["Ga", 0.0, 0.5, 0.3813], ["Ga", 0.1667, 0.8333, 0.3813], ["Ga", 0.0, 0.0, 0.3813], ["Ga", 0.1667, 0.3333, 0.3813], ["Ga", 0.3333, 0.6667, 0.3813], ["Ga", 0.3333, 0.1667, 0.3813], ["Ga", 0.5, 0.5, 0.3813], ["Ga", 0.6667, 0.8333, 0.3813], ["Ga", 0.5, 0.0, 0.3813], ["Ga", 0.6667, 0.3333, 0.3813], ["Ga", 0.8333, 0.6667, 0.3813], ["Ga", 0.8333, 0.1667, 0.3813], ["N", 0.1667, 0.6667, 0.3675], ["N", 0.3333, 1.0, 0.3675], ["N", 0.1667, 0.1667, 0.3675], ["N", 0.3333, 0.5, 0.3675], ["N", 0.5, 0.8333, 0.3675], ["N", 0.5, 0.3333, 0.3675], ["N", 0.6667, 0.6667, 0.3675], ["N", 0.8333, 1.0, 0.3675], ["N", 0.6667, 0.1667, 0.3675], ["N", 0.8333, 0.5, 0.3675], ["N", 0.0, 0.8333, 0.3675], ["N", 1.0, 0.3333, 0.3675], ["H", 0.3333, 1.0, 0.3455], ["H", 0.1667, 0.1667, 0.3455], ["H", 0.3333, 0.5, 0.3455], ["H", 0.5, 0.8333, 0.3455], ["H", 0.6667, 0.6667, 0.3455], ["H", 0.6667, 0.1667, 0.3455], ["H", 0.8333, 0.5, 0.3455], ["H", 0.0, 0.8333, 0.3455], ["H", 1.0, 0.3333, 0.3455], ["Ga", 0.0052, 0.505, 0.9997], ["Ga", 0.166, 0.8348, 0.9983], ["Ga", 0.002, 0.9955, 0.0059], ["Ga", 0.168, 0.3362, 0.0003], ["Ga", 0.3344, 0.6674, 0.9993], ["Ga", 0.336, 0.1675, 0.9974], ["Ga", 0.5058, 0.5008, 1.0], ["Ga", 0.6642, 0.8272, 0.0026], ["Ga", 0.5064, 0.9981, 0.9988], ["Ga", 0.6675, 0.3312, 0.0011], ["Ga", 0.8344, 0.6687, 0.0005], ["Ga", 0.8437, 0.1747, 0.0007], ["N", 0.1711, 0.6729, 0.0138], ["N", 0.3385, 0.002, 0.0116], ["N", 0.1685, 0.1658, 0.0131], ["N", 0.3382, 0.5019, 0.0131], ["N", 0.499, 0.8321, 0.0147], ["N", 0.4991, 0.3309, 0.0139], ["N", 0.6683, 0.6641, 0.016], ["N", 0.8353, 0.0005, 0.0128], ["N", 0.6717, 0.1644, 0.0141], ["N", 0.8347, 0.5007, 0.0132], ["N", 0.0016, 0.8313, 0.0157], ["N", 0.0044, 0.3392, 0.0152], ["Ga", 0.1675, 0.6679, 0.0556], ["Ga", 0.3343, 0.0005, 0.0546], ["Ga", 0.1689, 0.1681, 0.0561], ["Ga", 0.3349, 0.5012, 0.0555], ["Ga", 0.4987, 0.8331, 0.0562], ["Ga", 0.4997, 0.333, 0.0557], ["Ga", 0.6667, 0.6655, 0.0568], ["Ga", 0.8325, 0.0002, 0.0565], ["Ga", 0.6667, 0.1659, 0.0559], ["Ga", 0.8337, 0.5001, 0.0555], ["Ga", 0.0003, 0.8315, 0.0572], ["Ga", 0.0007, 0.3347, 0.0564], ["N", 0.0, 0.5, 0.0699], ["N", 0.1667, 0.8333, 0.0699], ["N", 0.0, 0.0, 0.0699], ["N", 0.1667, 0.3333, 0.0699], ["N", 0.3333, 0.6667, 0.0699], ["N", 0.3333, 0.1667, 0.0699], ["N", 0.5, 0.5, 0.0699], ["N", 0.6667, 0.8333, 0.0699], ["N", 0.5, 0.0, 0.0699], ["N", 0.6667, 0.3333, 0.0699], ["N", 0.8333, 0.6667, 0.0699], ["N", 0.8333, 0.1667, 0.0699], ["Ga", 0.0, 0.5, 0.1121], ["Ga", 0.1667, 0.8333, 0.1121], ["Ga", 0.0, 0.0, 0.1121], ["Ga", 0.1667, 0.3333, 0.1121], ["Ga", 0.3333, 0.6667, 0.1121], ["Ga", 0.3333, 0.1667, 0.1121], ["Ga", 0.5, 0.5, 0.1121], ["Ga", 0.6667, 0.8333, 0.1121], ["Ga", 0.5, 0.0, 0.1121], ["Ga", 0.6667, 0.3333, 0.1121], ["Ga", 0.8333, 0.6667, 0.1121], ["Ga", 0.8333, 0.1667, 0.1121], ["N", 0.1667, 0.6667, 0.1259], ["N", 0.3333, 1.0, 0.1259], ["N", 0.1667, 0.1667, 0.1259], ["N", 0.3333, 0.5, 0.1259], ["N", 0.5, 0.8333, 0.1259], ["N", 0.5, 0.3333, 0.1259], ["N", 0.6667, 0.6667, 0.1259], ["N", 0.8333, 1.0, 0.1259], ["N", 0.6667, 0.1667, 0.1259], ["N", 0.8333, 0.5, 0.1259], ["N", 0.0, 0.8333, 0.1259], ["N", 1.0, 0.3333, 0.1259], ["Ga", 0.1667, 0.6667, 0.1681], ["Ga", 0.3333, 1.0, 0.1681], ["Ga", 0.1667, 0.1667, 0.1681], ["Ga", 0.3333, 0.5, 0.1681], ["Ga", 0.5, 0.8333, 0.1681], ["Ga", 0.5, 0.3333, 0.1681], ["Ga", 0.6667, 0.6667, 0.1681], ["Ga", 0.8333, 1.0, 0.1681], ["Ga", 0.6667, 0.1667, 0.1681], ["Ga", 0.8333, 0.5, 0.1681], ["Ga", 0.0, 0.8333, 0.1681], ["Ga", 1.0, 0.3333, 0.1681], ["N", 0.0, 0.5, 0.1819], ["N", 0.1667, 0.8333, 0.1819], ["N", 0.0, 0.0, 0.1819], ["N", 0.1667, 0.3333, 0.1819], ["N", 0.3333, 0.6667, 0.1819], ["N", 0.3333, 0.1667, 0.1819], ["N", 0.5, 0.5, 0.1819], ["N", 0.6667, 0.8333, 0.1819], ["N", 0.5, 0.0, 0.1819], ["N", 0.6667, 0.3333, 0.1819], ["N", 0.8333, 0.6667, 0.1819], ["N", 0.8333, 0.1667, 0.1819], ["Ga", 0.0, 0.5, 0.2242], ["Ga", 0.1667, 0.8333, 0.2242], ["Ga", 0.0, 0.0, 0.2242], ["Ga", 0.1667, 0.3333, 0.2242], ["Ga", 0.3333, 0.6667, 0.2242], ["Ga", 0.3333, 0.1667, 0.2242], ["Ga", 0.5, 0.5, 0.2242], ["Ga", 0.6667, 0.8333, 0.2242], ["Ga", 0.5, 0.0, 0.2242], ["Ga", 0.6667, 0.3333, 0.2242], ["Ga", 0.8333, 0.6667, 0.2242], ["Ga", 0.8333, 0.1667, 0.2242], ["N", 0.1667, 0.6667, 0.238], ["N", 0.3333, 1.0, 0.238], ["N", 0.1667, 0.1667, 0.238], ["N", 0.3333, 0.5, 0.238], ["N", 0.5, 0.8333, 0.238], ["N", 0.5, 0.3333, 0.238], ["N", 0.6667, 0.6667, 0.238], ["N", 0.8333, 1.0, 0.238], ["N", 0.6667, 0.1667, 0.238], ["N", 0.8333, 0.5, 0.238], ["N", 0.0, 0.8333, 0.238], ["N", 1.0, 0.3333, 0.238], ["H", 0.3333, 1.0, 0.26], ["H", 0.1667, 0.1667, 0.26], ["H", 0.3333, 0.5, 0.26], ["H", 0.5, 0.8333, 0.26], ["H", 0.6667, 0.6667, 0.26], ["H", 0.6667, 0.1667, 0.26], ["H", 0.8333, 0.5, 0.26], ["H", 0.0, 0.8333, 0.26], ["H", 1.0, 0.3333, 0.26], ["Hf", 0.5946, 0.3579, 0.7761], ["Hf", 0.2468, 0.2948, 0.7971], ["Ge", 0.379, 0.89, 0.7779], ["O", 0.3441, 0.2009, 0.958], ["O", 0.1342, 0.8826, 0.9626], ["Ge", 0.4746, 0.3034, 0.6629], ["O", 0.5016, 0.7781, 0.852], ["O", 0.8614, 0.2119, 0.9085], ["Ge", 0.9779, 0.9654, 0.7169], ["O", 0.8687, 0.2028, 0.9607], ["O", 0.8539, 0.9667, 0.6905], ["O", 0.4869, 0.1721, 0.6895], ["O", 0.2128, 0.4302, 0.7061], ["O", 0.5156, 0.6891, 0.6864], ["O", 0.9334, 0.794, 0.7072], ["O", 0.0253, 0.5407, 0.9614], ["O", 0.8126, 0.6712, 0.6485], ["O", 0.653, 0.826, 0.6449], ["O", 0.0656, 0.1449, 0.9245], ["O", 0.0075, 0.0415, 0.6443], ["O", 0.2085, 0.6067, 0.8584], ["Hf", 0.2482, 0.5731, 0.7689], ["O", 0.8534, 0.0181, 0.8628], ["O", 0.2405, 0.1666, 0.7645], ["O", 0.8013, 0.1299, 0.6435], ["O", 0.6458, 0.7362, 0.9146], ["O", 0.48, 0.9522, 0.644], ["O", 0.9733, 0.2395, 0.6893], ["O", 0.9553, 0.7784, 0.9055], ["O", 0.9665, 0.9748, 0.7542], ["O", 0.4666, 0.3894, 0.7467], ["Hf", 0.8275, 0.5101, 0.6708], ["Hf", 0.3247, 0.9633, 0.6724], ["O", 0.943, 0.3747, 0.8417], ["Hf", 0.7371, 0.7533, 0.6798], ["O", 0.5969, 0.2252, 0.9104], ["Hf", 0.5386, 0.3436, 0.9305], ["Hf", 0.2658, 0.2906, 0.727], ["O", 0.181, 0.847, 0.6457], ["Ge", 0.1021, 0.5094, 0.8305], ["O", 0.683, 0.7965, 0.7267], ["Hf", 0.7479, 0.3301, 0.8407], ["O", 0.6455, 0.3586, 0.6474], ["O", 0.1691, 0.354, 0.6437], ["Ge", 0.1661, 0.5919, 0.9373], ["O", 0.8932, 0.1546, 0.8007], ["Ge", 0.9217, 0.1107, 0.664], ["O", 0.5494, 0.9593, 0.7637], ["O", 0.3936, 0.8253, 0.6896], ["O", 0.688, 0.9111, 0.8051], ["Ge", 0.026, 0.2772, 0.9354], ["O", 0.2996, 0.7795, 0.7476], ["O", 0.5314, 0.6119, 0.805], ["Ge", 0.7639, 0.0845, 0.8817], ["Ge", 0.6281, 0.1881, 0.7112], ["Ge", 0.1093, 0.842, 0.9256], ["O", 0.84, 0.7198, 0.963], ["Hf", 0.1089, 0.9718, 0.781], ["O", 0.987, 0.5729, 0.6994], ["Hf", 0.6838, 0.158, 0.9372], ["O", 0.6464, 0.2922, 0.9625], ["O", 0.9441, 0.848, 0.8103], ["O", 0.6866, 0.1461, 0.8577], ["O", 0.3691, 0.3023, 0.9077], ["O", 0.161, 0.3494, 0.9621], ["Ge", 0.4872, 0.8034, 0.6592], ["Hf", 0.8848, 0.9981, 0.8223], ["Hf", 0.5144, 0.8278, 0.7247], ["O", 0.1028, 0.4395, 0.9161], ["O", 0.1335, 0.1137, 0.7075], ["Hf", 0.3184, 0.4762, 0.6687], ["O", 0.699, 0.5325, 0.9173], ["O", 0.9449, 0.4902, 0.6434], ["O", 0.8706, 0.2566, 0.7463], ["O", 0.4432, 0.3364, 0.8073], ["O", 0.7127, 0.6839, 0.8528], ["Hf", 0.7419, 0.1362, 0.7759], ["O", 0.63, 0.0324, 0.7105], ["O", 0.6784, 0.5645, 0.6984], ["O", 0.5487, 0.5024, 0.961], ["O", 0.3874, 0.3498, 0.6898], ["O", 0.1076, 0.1113, 0.8135], ["O", 0.2095, 0.3757, 0.7605], ["O", 0.7278, 0.5538, 0.7612], ["O", 0.3507, 0.6503, 0.6426], ["Hf", 0.9193, 0.6526, 0.806], ["O", 0.9309, 0.6209, 0.8477], ["Hf", 0.8149, 0.6344, 0.8804], ["O", 0.6713, 0.236, 0.8008], ["Ge", 0.3688, 0.6267, 0.87], ["O", 0.3974, 0.4904, 0.8597], ["O", 0.0762, 0.6009, 0.802], ["Hf", 0.558, 0.5019, 0.8388], ["O", 0.6595, 0.4218, 0.8639], ["O", 0.6236, 0.7754, 0.9651], ["O", 0.1744, 0.7306, 0.9172], ["O", 0.4342, 0.6369, 0.7472], ["O", 0.466, 0.4509, 0.6432], ["Ge", 0.2334, 0.1625, 0.9256], ["Hf", 0.9811, 0.3823, 0.7146], ["O", 0.3529, 0.147, 0.6448], ["Hf", 0.5218, 0.8049, 0.9319], ["O", 0.7783, 0.3356, 0.698], ["Ge", 0.5347, 0.7635, 0.8158], ["O", 0.6323, 0.9822, 0.9078], ["O", 0.0384, 0.7686, 0.7667], ["O", 0.378, 0.7517, 0.7991], ["O", 0.7265, 0.4788, 0.8106], ["O", 0.2987, 0.9751, 0.791], ["O", 0.2043, 0.455, 0.8094], ["O", 0.5433, 0.9839, 0.9595], ["O", 0.092, 0.5436, 0.7439], ["O", 0.6074, 0.2252, 0.7474], ["Ge", 0.6866, 0.6599, 0.9434], ["O", 0.2164, 0.0094, 0.9109], ["Hf", 0.6066, 0.5924, 0.7369], ["Hf", 0.0908, 0.7305, 0.7277], ["O", 0.3731, 0.6662, 0.9058], ["O", 0.2183, 0.9066, 0.7088], ["O", 0.3281, 0.6786, 0.9588]]}, "structure_after_r2scan": {"lattice_angstrom": [[9.567, 5.524, 0.0], [-9.567, 5.524, 0.0], [0.0, 0.0, 46.341]], "sites_fractional": [["Ga", 0.9953, 0.4992, 0.6058], ["Ga", 0.1668, 0.8343, 0.607], ["Ga", 0.0023, 0.008, 0.6058], ["Ga", 0.1668, 0.3356, 0.6055], ["Ga", 0.3316, 0.6649, 0.6033], ["Ga", 0.3328, 0.1639, 0.6044], ["Ga", 0.4973, 0.4965, 0.6037], ["Ga", 0.6685, 0.836, 0.6041], ["Ga", 0.4991, 0.9981, 0.6041], ["Ga", 0.6665, 0.3383, 0.606], ["Ga", 0.8323, 0.6713, 0.6073], ["Ga", 0.8312, 0.1658, 0.6055], ["N", 0.1643, 0.6663, 0.5923], ["N", 0.3328, 0.9985, 0.591], ["N", 0.1708, 0.1709, 0.5914], ["N", 0.3335, 0.5005, 0.5904], ["N", 0.5004, 0.8324, 0.5906], ["N", 0.4993, 0.331, 0.591], ["N", 0.6653, 0.6666, 0.5922], ["N", 0.8333, 0.0005, 0.5908], ["N", 0.6651, 0.17, 0.5926], ["N", 0.8297, 0.5044, 0.5917], ["N", 0.9998, 0.8367, 0.5934], ["N", 0.998, 0.3338, 0.5919], ["Ga", 0.1659, 0.6668, 0.5498], ["Ga", 0.3329, 0.9996, 0.5493], ["Ga", 0.1674, 0.1675, 0.5495], ["Ga", 0.3331, 0.4996, 0.5489], ["Ga", 0.5003, 0.8332, 0.5489], ["Ga", 0.5001, 0.3326, 0.5492], ["Ga", 0.6671, 0.6667, 0.5496], ["Ga", 0.8338, 0.0003, 0.5492], ["Ga", 0.6668, 0.1677, 0.5498], ["Ga", 0.8326, 0.5008, 0.5497], ["Ga", 0.9999, 0.8337, 0.5504], ["Ga", 0.9999, 0.3336, 0.5498], ["N", 0.0, 0.5, 0.5356], ["N", 0.1667, 0.8333, 0.5356], ["N", 0.0, 0.0, 0.5356], ["N", 0.1667, 0.3333, 0.5356], ["N", 0.3333, 0.6667, 0.5356], ["N", 0.3333, 0.1667, 0.5356], ["N", 0.5, 0.5, 0.5356], ["N", 0.6667, 0.8333, 0.5356], ["N", 0.5, 0.0, 0.5356], ["N", 0.6667, 0.3333, 0.5356], ["N", 0.8333, 0.6667, 0.5356], ["N", 0.8333, 0.1667, 0.5356], ["Ga", 0.0, 0.5, 0.4934], ["Ga", 0.1667, 0.8333, 0.4934], ["Ga", 0.0, 0.0, 0.4934], ["Ga", 0.1667, 0.3333, 0.4934], ["Ga", 0.3333, 0.6667, 0.4934], ["Ga", 0.3333, 0.1667, 0.4934], ["Ga", 0.5, 0.5, 0.4934], ["Ga", 0.6667, 0.8333, 0.4934], ["Ga", 0.5, 0.0, 0.4934], ["Ga", 0.6667, 0.3333, 0.4934], ["Ga", 0.8333, 0.6667, 0.4934], ["Ga", 0.8333, 0.1667, 0.4934], ["N", 0.1667, 0.6667, 0.4796], ["N", 0.3333, 1.0, 0.4796], ["N", 0.1667, 0.1667, 0.4796], ["N", 0.3333, 0.5, 0.4796], ["N", 0.5, 0.8333, 0.4796], ["N", 0.5, 0.3333, 0.4796], ["N", 0.6667, 0.6667, 0.4796], ["N", 0.8333, 1.0, 0.4796], ["N", 0.6667, 0.1667, 0.4796], ["N", 0.8333, 0.5, 0.4796], ["N", 0.0, 0.8333, 0.4796], ["N", 1.0, 0.3333, 0.4796], ["Ga", 0.1667, 0.6667, 0.4373], ["Ga", 0.3333, 1.0, 0.4373], ["Ga", 0.1667, 0.1667, 0.4373], ["Ga", 0.3333, 0.5, 0.4373], ["Ga", 0.5, 0.8333, 0.4373], ["Ga", 0.5, 0.3333, 0.4373], ["Ga", 0.6667, 0.6667, 0.4373], ["Ga", 0.8333, 1.0, 0.4373], ["Ga", 0.6667, 0.1667, 0.4373], ["Ga", 0.8333, 0.5, 0.4373], ["Ga", 0.0, 0.8333, 0.4373], ["Ga", 1.0, 0.3333, 0.4373], ["N", 0.0, 0.5, 0.4235], ["N", 0.1667, 0.8333, 0.4235], ["N", 0.0, 0.0, 0.4235], ["N", 0.1667, 0.3333, 0.4235], ["N", 0.3333, 0.6667, 0.4235], ["N", 0.3333, 0.1667, 0.4235], ["N", 0.5, 0.5, 0.4235], ["N", 0.6667, 0.8333, 0.4235], ["N", 0.5, 0.0, 0.4235], ["N", 0.6667, 0.3333, 0.4235], ["N", 0.8333, 0.6667, 0.4235], ["N", 0.8333, 0.1667, 0.4235], ["Ga", 0.0, 0.5, 0.3813], ["Ga", 0.1667, 0.8333, 0.3813], ["Ga", 0.0, 0.0, 0.3813], ["Ga", 0.1667, 0.3333, 0.3813], ["Ga", 0.3333, 0.6667, 0.3813], ["Ga", 0.3333, 0.1667, 0.3813], ["Ga", 0.5, 0.5, 0.3813], ["Ga", 0.6667, 0.8333, 0.3813], ["Ga", 0.5, 0.0, 0.3813], ["Ga", 0.6667, 0.3333, 0.3813], ["Ga", 0.8333, 0.6667, 0.3813], ["Ga", 0.8333, 0.1667, 0.3813], ["N", 0.1667, 0.6667, 0.3675], ["N", 0.3333, 1.0, 0.3675], ["N", 0.1667, 0.1667, 0.3675], ["N", 0.3333, 0.5, 0.3675], ["N", 0.5, 0.8333, 0.3675], ["N", 0.5, 0.3333, 0.3675], ["N", 0.6667, 0.6667, 0.3675], ["N", 0.8333, 1.0, 0.3675], ["N", 0.6667, 0.1667, 0.3675], ["N", 0.8333, 0.5, 0.3675], ["N", 0.0, 0.8333, 0.3675], ["N", 1.0, 0.3333, 0.3675], ["H", 0.3333, 1.0, 0.3455], ["H", 0.1667, 0.1667, 0.3455], ["H", 0.3333, 0.5, 0.3455], ["H", 0.5, 0.8333, 0.3455], ["H", 0.6667, 0.6667, 0.3455], ["H", 0.6667, 0.1667, 0.3455], ["H", 0.8333, 0.5, 0.3455], ["H", 0.0, 0.8333, 0.3455], ["H", 1.0, 0.3333, 0.3455], ["Ga", 0.004, 0.5041, 0.9993], ["Ga", 0.1634, 0.8335, 0.998], ["Ga", 0.0006, 0.9937, 0.0051], ["Ga", 0.1663, 0.3352, 0.0001], ["Ga", 0.3323, 0.6662, 0.9993], ["Ga", 0.3337, 0.166, 0.9974], ["Ga", 0.5031, 0.4989, 0.0002], ["Ga", 0.6621, 0.8256, 0.002], ["Ga", 0.5044, 0.9956, 0.9986], ["Ga", 0.6656, 0.3293, 0.0008], ["Ga", 0.8326, 0.6675, 0.0004], ["Ga", 0.8421, 0.1735, 0.0005], ["N", 0.1695, 0.672, 0.0137], ["N", 0.3367, 0.0002, 0.0113], ["N", 0.1667, 0.1646, 0.0129], ["N", 0.3361, 0.5007, 0.0132], ["N", 0.4978, 0.8304, 0.0145], ["N", 0.4977, 0.3293, 0.0139], ["N", 0.6663, 0.6631, 0.0158], ["N", 0.8338, 0.9988, 0.0125], ["N", 0.6698, 0.1627, 0.0138], ["N", 0.8333, 0.4992, 0.0129], ["N", 0.9997, 0.8298, 0.0157], ["N", 0.0028, 0.3381, 0.015], ["Ga", 0.1673, 0.6678, 0.0555], ["Ga", 0.334, 0.0, 0.0545], ["Ga", 0.1684, 0.1678, 0.0559], ["Ga", 0.3344, 0.501, 0.0554], ["Ga", 0.4986, 0.8329, 0.0561], ["Ga", 0.4995, 0.3328, 0.0557], ["Ga", 0.6665, 0.6655, 0.0567], ["Ga", 0.8324, 0.0, 0.0562], ["Ga", 0.6665, 0.1657, 0.0558], ["Ga", 0.8336, 0.4999, 0.0554], ["Ga", 0.0001, 0.8315, 0.0571], ["Ga", 0.0005, 0.3348, 0.0563], ["N", 0.0, 0.5, 0.0699], ["N", 0.1667, 0.8333, 0.0699], ["N", 0.0, 0.0, 0.0699], ["N", 0.1667, 0.3333, 0.0699], ["N", 0.3333, 0.6667, 0.0699], ["N", 0.3333, 0.1667, 0.0699], ["N", 0.5, 0.5, 0.0699], ["N", 0.6667, 0.8333, 0.0699], ["N", 0.5, 0.0, 0.0699], ["N", 0.6667, 0.3333, 0.0699], ["N", 0.8333, 0.6667, 0.0699], ["N", 0.8333, 0.1667, 0.0699], ["Ga", 0.0, 0.5, 0.1121], ["Ga", 0.1667, 0.8333, 0.1121], ["Ga", 0.0, 0.0, 0.1121], ["Ga", 0.1667, 0.3333, 0.1121], ["Ga", 0.3333, 0.6667, 0.1121], ["Ga", 0.3333, 0.1667, 0.1121], ["Ga", 0.5, 0.5, 0.1121], ["Ga", 0.6667, 0.8333, 0.1121], ["Ga", 0.5, 0.0, 0.1121], ["Ga", 0.6667, 0.3333, 0.1121], ["Ga", 0.8333, 0.6667, 0.1121], ["Ga", 0.8333, 0.1667, 0.1121], ["N", 0.1667, 0.6667, 0.1259], ["N", 0.3333, 1.0, 0.1259], ["N", 0.1667, 0.1667, 0.1259], ["N", 0.3333, 0.5, 0.1259], ["N", 0.5, 0.8333, 0.1259], ["N", 0.5, 0.3333, 0.1259], ["N", 0.6667, 0.6667, 0.1259], ["N", 0.8333, 1.0, 0.1259], ["N", 0.6667, 0.1667, 0.1259], ["N", 0.8333, 0.5, 0.1259], ["N", 0.0, 0.8333, 0.1259], ["N", 1.0, 0.3333, 0.1259], ["Ga", 0.1667, 0.6667, 0.1681], ["Ga", 0.3333, 1.0, 0.1681], ["Ga", 0.1667, 0.1667, 0.1681], ["Ga", 0.3333, 0.5, 0.1681], ["Ga", 0.5, 0.8333, 0.1681], ["Ga", 0.5, 0.3333, 0.1681], ["Ga", 0.6667, 0.6667, 0.1681], ["Ga", 0.8333, 1.0, 0.1681], ["Ga", 0.6667, 0.1667, 0.1681], ["Ga", 0.8333, 0.5, 0.1681], ["Ga", 0.0, 0.8333, 0.1681], ["Ga", 1.0, 0.3333, 0.1681], ["N", 0.0, 0.5, 0.1819], ["N", 0.1667, 0.8333, 0.1819], ["N", 0.0, 0.0, 0.1819], ["N", 0.1667, 0.3333, 0.1819], ["N", 0.3333, 0.6667, 0.1819], ["N", 0.3333, 0.1667, 0.1819], ["N", 0.5, 0.5, 0.1819], ["N", 0.6667, 0.8333, 0.1819], ["N", 0.5, 0.0, 0.1819], ["N", 0.6667, 0.3333, 0.1819], ["N", 0.8333, 0.6667, 0.1819], ["N", 0.8333, 0.1667, 0.1819], ["Ga", 0.0, 0.5, 0.2242], ["Ga", 0.1667, 0.8333, 0.2242], ["Ga", 0.0, 0.0, 0.2242], ["Ga", 0.1667, 0.3333, 0.2242], ["Ga", 0.3333, 0.6667, 0.2242], ["Ga", 0.3333, 0.1667, 0.2242], ["Ga", 0.5, 0.5, 0.2242], ["Ga", 0.6667, 0.8333, 0.2242], ["Ga", 0.5, 0.0, 0.2242], ["Ga", 0.6667, 0.3333, 0.2242], ["Ga", 0.8333, 0.6667, 0.2242], ["Ga", 0.8333, 0.1667, 0.2242], ["N", 0.1667, 0.6667, 0.238], ["N", 0.3333, 1.0, 0.238], ["N", 0.1667, 0.1667, 0.238], ["N", 0.3333, 0.5, 0.238], ["N", 0.5, 0.8333, 0.238], ["N", 0.5, 0.3333, 0.238], ["N", 0.6667, 0.6667, 0.238], ["N", 0.8333, 1.0, 0.238], ["N", 0.6667, 0.1667, 0.238], ["N", 0.8333, 0.5, 0.238], ["N", 0.0, 0.8333, 0.238], ["N", 1.0, 0.3333, 0.238], ["H", 0.3333, 1.0, 0.26], ["H", 0.1667, 0.1667, 0.26], ["H", 0.3333, 0.5, 0.26], ["H", 0.5, 0.8333, 0.26], ["H", 0.6667, 0.6667, 0.26], ["H", 0.6667, 0.1667, 0.26], ["H", 0.8333, 0.5, 0.26], ["H", 0.0, 0.8333, 0.26], ["H", 1.0, 0.3333, 0.26], ["Hf", 0.586, 0.3623, 0.7791], ["Hf", 0.2449, 0.3033, 0.7982], ["Ge", 0.3844, 0.8957, 0.7806], ["O", 0.3385, 0.1948, 0.9577], ["O", 0.1256, 0.8788, 0.9624], ["Ge", 0.4858, 0.3136, 0.6628], ["O", 0.4806, 0.7581, 0.8536], ["O", 0.8527, 0.209, 0.908], ["Ge", 0.9914, 0.9757, 0.7161], ["O", 0.8648, 0.2018, 0.9604], ["O", 0.8659, 0.9768, 0.6899], ["O", 0.5013, 0.1799, 0.6889], ["O", 0.2271, 0.4399, 0.7064], ["O", 0.5203, 0.6924, 0.6858], ["O", 0.9442, 0.8036, 0.7064], ["O", 0.0262, 0.5393, 0.9611], ["O", 0.8167, 0.68, 0.6485], ["O", 0.6613, 0.8365, 0.6451], ["O", 0.0584, 0.1415, 0.9253], ["O", 0.0202, 0.0571, 0.6438], ["O", 0.188, 0.601, 0.8582], ["Hf", 0.2639, 0.583, 0.7689], ["O", 0.8405, 0.0195, 0.8606], ["O", 0.2497, 0.177, 0.7651], ["O", 0.813, 0.1427, 0.6443], ["O", 0.6365, 0.7252, 0.914], ["O", 0.4852, 0.9581, 0.6434], ["O", 0.9839, 0.2486, 0.6905], ["O", 0.9465, 0.7674, 0.9048], ["O", 0.9782, 0.9842, 0.7533], ["O", 0.4806, 0.4082, 0.7471], ["Hf", 0.8399, 0.5254, 0.6711], ["Hf", 0.3356, 0.9759, 0.6719], ["O", 0.9328, 0.3617, 0.8401], ["Hf", 0.7436, 0.7626, 0.6805], ["O", 0.5821, 0.2124, 0.9107], ["Hf", 0.531, 0.3364, 0.9304], ["Hf", 0.2789, 0.2989, 0.7278], ["O", 0.1899, 0.8557, 0.6457], ["Ge", 0.0845, 0.5074, 0.8294], ["O", 0.6943, 0.8091, 0.7257], ["Hf", 0.7449, 0.3406, 0.8411], ["O", 0.656, 0.3694, 0.6473], ["O", 0.1803, 0.367, 0.6442], ["Ge", 0.1672, 0.5907, 0.9367], ["O", 0.8563, 0.1234, 0.7959], ["Ge", 0.9353, 0.1244, 0.6643], ["O", 0.5582, 0.9657, 0.7684], ["O", 0.4314, 0.8613, 0.6915], ["O", 0.6809, 0.853, 0.8065], ["Ge", 0.0212, 0.276, 0.9356], ["O", 0.3171, 0.7975, 0.7482], ["O", 0.4779, 0.5698, 0.8063], ["Ge", 0.7543, 0.0866, 0.8805], ["Ge", 0.6419, 0.2082, 0.7117], ["Ge", 0.0997, 0.8352, 0.9254], ["O", 0.8353, 0.7157, 0.9628], ["Hf", 0.1135, 0.9798, 0.7818], ["O", 0.0019, 0.5882, 0.6989], ["Hf", 0.6775, 0.1528, 0.9368], ["O", 0.6418, 0.2879, 0.9623], ["O", 0.9471, 0.8495, 0.8109], ["O", 0.6782, 0.1527, 0.8574], ["O", 0.3612, 0.296, 0.9075], ["O", 0.1578, 0.3506, 0.962], ["Ge", 0.4977, 0.8138, 0.6601], ["Hf", 0.8713, 0.9899, 0.8206], ["Hf", 0.5316, 0.8481, 0.728], ["O", 0.0963, 0.4358, 0.9156], ["O", 0.1478, 0.1239, 0.707], ["Hf", 0.3325, 0.4874, 0.6693], ["O", 0.6939, 0.5261, 0.9184], ["O", 0.9536, 0.5029, 0.6434], ["O", 0.896, 0.3001, 0.7471], ["O", 0.429, 0.3168, 0.8095], ["O", 0.6821, 0.6643, 0.8535], ["Hf", 0.7422, 0.1625, 0.7705], ["O", 0.6637, 0.0652, 0.7199], ["O", 0.6907, 0.5772, 0.7003], ["O", 0.5414, 0.4976, 0.9611], ["O", 0.4011, 0.3582, 0.6903], ["O", 0.0963, 0.118, 0.8116], ["O", 0.2261, 0.3883, 0.7605], ["O", 0.7421, 0.5728, 0.7659], ["O", 0.3561, 0.6622, 0.6436], ["Hf", 0.8984, 0.6502, 0.8043], ["O", 0.8968, 0.5912, 0.8473], ["Hf", 0.7956, 0.6253, 0.8807], ["O", 0.6776, 0.2533, 0.7998], ["Ge", 0.3413, 0.6093, 0.8709], ["O", 0.3625, 0.4682, 0.8606], ["O", 0.0519, 0.6, 0.8023], ["Hf", 0.5303, 0.4773, 0.8423], ["O", 0.6386, 0.4096, 0.8669], ["O", 0.6226, 0.7749, 0.9643], ["O", 0.1736, 0.7313, 0.9174], ["O", 0.4543, 0.655, 0.7485], ["O", 0.4743, 0.4582, 0.6432], ["Ge", 0.2254, 0.1568, 0.9256], ["Hf", 0.0008, 0.4033, 0.7137], ["O", 0.3628, 0.1567, 0.6447], ["Hf", 0.5171, 0.8006, 0.931], ["O", 0.7907, 0.3508, 0.6974], ["Ge", 0.5173, 0.736, 0.8183], ["O", 0.6255, 0.9767, 0.9066], ["O", 0.0436, 0.7791, 0.7659], ["O", 0.373, 0.7499, 0.8005], ["O", 0.6986, 0.4782, 0.8135], ["O", 0.3016, 0.9813, 0.7917], ["O", 0.1851, 0.4559, 0.8075], ["O", 0.5408, 0.9787, 0.9593], ["O", 0.1163, 0.5644, 0.7425], ["O", 0.6133, 0.2466, 0.7471], ["Ge", 0.6799, 0.6547, 0.9437], ["O", 0.2025, 0.0028, 0.9102], ["Hf", 0.6252, 0.6099, 0.7392], ["Hf", 0.1043, 0.7427, 0.7282], ["O", 0.3579, 0.6548, 0.9068], ["O", 0.2314, 0.9158, 0.7081], ["O", 0.3273, 0.6786, 0.959]]}, "definitions": "The barrier for holes is the channel's valence edge less the insulator's, and that for electrons is the insulator's conduction edge less the channel's. By our own rule, the glass's valence edge passes over one filled level for every 20 anions, which in oxides usually puts it 0.2 to 0.7 eV under the highest, and with nitrogen can put it further. Its conduction edge passes over up to as many empty levels that are spread over fewer than ten atoms.", "run_times": ["r²SCAN and HSE06 on the channel's crystal (4 atoms): 11 s on 16 vCPUs (Intel Xeon).", "melt, quench and vibrations of the glass with PET-MAD, 6 runs (105 atoms): 2,201 to 2,334 s each on 4 vCPUs (AMD EPYC).", "r²SCAN relaxation of the glass in the DFT code, 6 runs (105 atoms): 218 to 777 s each on 16 vCPUs (AMD EPYC, Intel Xeon).", "levels of the glass in the DFT code, once with HSE06 and twice with dielectric-dependent PBE0, 6 runs (105 atoms): 454 to 1,635 s each on 16 vCPUs (AMD EPYC, Intel Xeon).", "melt and quench of the insulator on the channel with PET-MAD, 10 runs (288 atoms): 1,065 to 1,591 s each on 16 vCPUs (AMD EPYC).", "r²SCAN relaxation of the stack in the DFT code, 10 runs (378 atoms): 314 to 1,079 s each on 16 vCPUs (AMD EPYC, Intel Xeon)."]}